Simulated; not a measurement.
{"formula": "RaBi2F8", "space_group": "C2/m", "property": "effective masses", "method": {"name": "r²SCAN without spin–orbit coupling or phonons, as the bare bands' conductivity masses, averaged over each edge's carriers at 300 K", "program": "The DFT code and BoltzTraP2 26.3.1", "known_error": "Without spin–orbit coupling, masses in compounds of Tl, Pb, Bi, Po or At can be far off, and in our tests on two lead chalcogenides were about four times the measured ones or more."}, "notes": ["A carrier's mass is the harmonic mean over directions.", "The distance to the next band is the least at one k-point, among the states within 0.1 eV of the edge.", "Spin–orbit coupling on its heavy atoms can change the masses markedly.", "Coordinates of k are in the reciprocal axes of the conventional cell.", "The remaining notes are on the crystal's structure and ground state.", "Nearly all the compounds of Ra from which the hull is built are copies of like elements' compounds, so a missing competing phase is likelier than usual.", "Without spin–orbit coupling, the gap in r²SCAN of a compound of Pb, Bi or Po can be far wider than the real one, as it is in PbTe and Bi₂Te₃.", "With spin–orbit coupling a gap in r²SCAN is usually too narrow, so it needn't be nearer the real one than the gap without."], "values": {"electron_mass_mₑ": 1.1, "electron_masses_by_direction_mₑ": {"normal to the ab plane": 0.57, "along b": 1.7, "along a": 3.5}, "electron_density_of_states_mass_mₑ": 1.4, "effective_density_of_conduction_states_at_300_K_per_cm3": 4.3e+19, "conduction_bottom_at": "zone-boundary point k = (0, 0, 0.5)", "distance_to_the_next_conduction_band_eV": 0.98, "hole_mass_mₑ": 1.7, "hole_masses_by_direction_mₑ": {"at 13° from c": 1.0, "at 13° from the normal to the bc plane": 2.2, "along b": 2.9}, "hole_density_of_states_mass_mₑ": 2.7, "effective_density_of_valence_states_at_300_K_per_cm3": 1.1e+20, "valence_top_at": "near k = (0.36, 0.04, −0.51)", "distance_to_the_next_valence_band_eV": 0.35}, "structure": {"cell": {"a": 7.224, "b": 10.941, "c": 4.418, "beta": 99.84}, "sites": [["Ra", "2a", 0, 0, 0], ["Bi", "4h", 0, 0.3247, 0.5], ["F", "4g", 0, 0.2569, 0], ["F", "4i", 0.3906, 0, 0.2181], ["F", "8j", 0.1862, 0.138, 0.5603]], "relaxed_in": "r²SCAN", "starting_structure": "a guess, made by putting other elements into another crystal's structure, with its cell estimated from like compounds, by learned potentials and a fit to DFT's volumes"}, "ground_state": {"method": "r²SCAN", "program": "dft", "energy_above_hull_meV_per_atom": 0, "magnetic_order": "none"}, "run_times": {"this_property": ["r²SCAN single point with band energies, 5 runs (11 atoms, 75 k-points): from 5 s (bands at 109 k-points) to 26 s (bands at 320 k-points) on 16 vCPUs, summing to 71 s.", "r²SCAN single point with band energies (11 atoms, 75 k-points, bands at 1 k-point): 6 s on 4 vCPUs (AMD EPYC).", "BoltzTraP2, band interpolation and Boltzmann transport (11 atoms, 3 bands, 607 irreducible k-points): 6 s on 4 vCPUs (Intel Xeon).", "Together these used 20 vCPU-minutes."]}}